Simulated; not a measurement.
{"formula": "CsSc(CO3)2", "space_group": "C2/c", "property": "relaxed structure and formation energy", "method": {"name": "r²SCAN", "program": "dft", "known_error": "On oxides and halides in our tests, it missed measured formation enthalpies by 0.07 eV per atom and volumes by 1% on average. Its competing phases and elements may have used any of our builds. Put on one zero, their energies agreed within 0.13 meV per atom in nine of ten, but about one magnetic run in fifty ended in another state."}, "notes": ["A learned potential took the relaxation's first steps, and DFT finished it. No distortion of lower symmetry was looked for, except any that an order of spins or orbitals brings, so the crystal may be unstable against one.", "The hull is built from a list of measured and predicted phases of these elements, in the same method. Most of those were relaxed by a learned potential and then loosely by DFT, which in a few left the potential's cell as it was.", "In our tests the cohesive energies of 22 transition metals missed by 0.4 eV per atom on average, and a compound carries its elements' errors in proportion.", "A label such as O1 counts that element's sites, in the structure's order.", "The formation energy is relative to bcc Cs, hcp Sc (ferromagnetic in r²SCAN, unlike the real metal; the moments lower that metal by about 40 meV per Sc atom), graphite and O₂ molecules.", "The gap in r²SCAN is typically 20 to 30% too narrow, by our tests."], "values": {"formation_energy_eV_per_atom": -2.245, "energy_above_hull_meV_per_atom": 20, "cohesive_energy_eV_per_atom": 5.94, "band_gap_eV": 4.06, "gap_is_direct": false, "least_direct_gap_eV": 4.35, "density_g_per_cm3": 3.44, "volume_Å3_per_atom": 14.36, "magnetic_order": "none", "dimensions_of_bonding": 3, "is_polar": false, "nearest_neighbours_Å": {"C–O": 1.28, "Sc–O": 2.05, "Cs–O": 2.99}, "neighbours": {"Cs": "12 O at 2.99 to 3.63 Å and 4 C (2 at 3.23 and 2 at 3.30 Å) [2 more C at 3.91 Å]", "Sc": "6 O (2 at 2.05, 2 at 2.13 and 2 at 2.15 Å) [ScO₆ octahedron, angles 83 to 97°]", "C": "3 O at 1.28 Å and 2 Cs at 3.23 and 3.30 Å", "O1": "1 C at 1.28 Å, 1 Sc at 2.05 Å (C–O–Sc 145°) and 1 Cs at 2.99 Å", "O2": "1 C at 1.28 Å, 1 Sc at 2.15 Å (C–O–Sc 148°) and 3 Cs (1 at 3.12, 1 at 3.34 and 1 at 3.54 Å)", "O3": "1 C at 1.28 Å, 1 Sc at 2.13 Å (C–O–Sc 139°) and 2 Cs at 3.07 and 3.63 Å"}, "lowest_mixture_of_other_formulas": [{"formula": "Sc2(CO3)3", "space_group": "I2_13", "share_of_atoms": 0.467, "formation_energy_eV_per_atom": -2.26, "structure_is_by_analogy": true}, {"formula": "Cs2C2O5", "space_group": "P2_1", "share_of_atoms": 0.45, "formation_energy_eV_per_atom": -1.755, "structure_is_from": "our own calculations"}, {"formula": "Sc2O3", "space_group": "Ia-3", "share_of_atoms": 0.083, "formation_energy_eV_per_atom": -3.857, "structure_is_from": "the Materials Project"}], "energy_above_that_mixture_meV_per_atom": -79}, "structure": {"cell": {"a": 8.793, "b": 9.453, "c": 7.529, "beta": 113.4}, "sites": [["Cs", "4e", 0, 0.108, 0.25], ["Sc", "4e", 0, 0.6546, 0.25], ["C", "8f", 0.2054, 0.3877, 0.202], ["O", "8f", 0.0899, 0.3439, 0.0456], ["O", "8f", 0.1582, 0.1816, 0.7222], ["O", "8f", 0.1857, 0.5008, 0.7875]], "relaxed_in": "r²SCAN", "before_relaxation": {"source": "a calculated one from the Alexandria database", "space_group": "C2/c", "cell": {"a": 8.904, "b": 9.54, "c": 7.683, "beta": 113.21}, "sites": [["Cs", "4e", 0, 0.1112, 0.25], ["Sc", "4e", 0, 0.6559, 0.25], ["C", "8f", 0.2061, 0.3883, 0.197], ["O", "8f", 0.0947, 0.3415, 0.0417], ["O", "8f", 0.1572, 0.1791, 0.7221], ["O", "8f", 0.1822, 0.4992, 0.7767]]}}, "notes_on_the_results": {"notes": ["Through its 6 O, Sc shares corners with 6 C. Through its 3 O, C shares corners with 3 Sc. That count leaves out Cs.", "The crystal lies 20 meV per atom above another structure of this formula, one from our own calculations in space group R-3m. That structure has a formation energy of −2.265 eV per atom and 14.6 Å³ per atom, and is listed with 10 atoms in its primitive cell. On its own mesh of k-points, that structure's gap is 3.6 eV in r²SCAN.", "The relaxed crystal is itself among the listed phases, one from Alexandria.", "No moments survive from a start with parallel spins.", "The band gap is indirect, from Γ to the zone-boundary point k = (0, 1, 0). The least direct gap lies at the zone-boundary point k = (0, 1, 0). Here k is in the reciprocal axes of the conventional cell."]}, "run_times": {"relaxation_and_ground_state": ["The learned potential PET-MAD, first guess at the structure, which DFT may not use (20 atoms): 19 s on 4 vCPUs (Intel Xeon).", "r²SCAN single point (20 atoms, 36 k-points, spin-polarised): 18 s on 4 vCPUs (Intel Xeon).", "r²SCAN single point (20 atoms, 144 k-points): 9 s on 16 vCPUs (AMD EPYC).", "r²SCAN relaxation (20 atoms, 36 k-points, 5 steps): 7 s on 16 vCPUs (AMD EPYC).", "r²SCAN single point with band energies (20 atoms, 36 k-points, bands at 78 k-points): 8 s on 16 vCPUs (AMD EPYC).", "r²SCAN single point with band energies (20 atoms, 36 k-points, bands at 10 k-points): 18 s on 4 vCPUs (Intel Xeon).", "Together these used 10 vCPU-minutes."]}}